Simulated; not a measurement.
{"formula": "MgZrIrAl", "space_group": "F-43m", "property": "infrared spectrum", "method": {"name": "r²SCAN, from the harmonic vibrations at Γ and the Born charges", "program": "dft", "known_error": "In our tests of r²SCAN on 200 measured infrared and Raman lines of 41 crystals, half of the frequencies were within 1.6% and nine in ten within 7%, soft ones worst, but no intensity was compared with a measurement."}, "notes": ["By symmetry, the optical modes are 3T2, seen in both Raman and infrared spectra.", "The lines are at their harmonic, transverse frequencies. Stability away from Γ wasn't calculated. Intensities are areas, averaged over directions and for a mole of the formula as it's written. A relative one has the largest as 100. Only the main shares of the kinetic energy are given.", "The values leave out spin–orbit coupling.", "The remaining notes are on the crystal's structure and ground state.", "In an intermetallic compound, boride, carbide or silicide of a transition metal, the gap in r²SCAN can be too wide as well as too narrow."], "values": {"infrared_active_lines": 3, "strongest_line_cm-1": 150, "its_intensity_km_per_mol": 1546, "total_intensity_km_per_mol": 1693, "highest_polar_longitudinal_frequency_cm-1": 339, "lines": [{"frequency_cm-1": 150, "symmetry": "T2", "relative_intensity": 100, "raman_active": true, "kinetic_energy": "Ir 41%, Zr 26%, Mg 21%"}, {"frequency_cm-1": 252, "symmetry": "T2", "relative_intensity": 7, "raman_active": true, "kinetic_energy": "Al 55%, Zr 39%"}, {"frequency_cm-1": 338, "symmetry": "T2", "relative_intensity": 3, "raman_active": true, "kinetic_energy": "Mg 66%, Al 25%"}]}, "structure": {"cell": {"a": 6.422}, "sites": [["Mg", "4a", 0, 0, 0], ["Zr", "4c", 0.25, 0.25, 0.25], ["Ir", "4b", 0.5, 0.5, 0.5], ["Al", "4d", 0.75, 0.75, 0.75]], "relaxed_in": "r²SCAN", "starting_structure": "a calculated one from the Open Quantum Materials Database"}, "ground_state": {"method": "r²SCAN", "program": "dft", "energy_above_hull_meV_per_atom": 53, "magnetic_order": "none"}, "notes_on_the_results": {"notes": ["The Born charges, as means over directions and each element's atoms, are 2.34 for Mg, 2.08 for Zr, −6.15 for Ir and 1.72 for Al. A flat surface's strongest phonon polariton, at which the permittivity is −1, lies at 205 cm⁻¹."]}, "run_times": {"this_property": ["r²SCAN DFPT Γ-point phonons, permittivity and Born charges with their ground state (4 atoms, 6×6×6 k-mesh, further k-points of its own for the field's response): 13 s on 4 vCPUs (AMD EPYC)."]}}